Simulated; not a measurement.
{"formula": "Zr2NiPdAg2In2", "space_group": "P-4m2", "property": "orbital make-up of the electronic states", "method": {"name": "r²SCAN, with Löwdin's projections of the states", "program": "our DFT code", "known_error": "In our tests on 61 crystals, our DFT code and VASP agreed within 0.05 eV on a centre and 1 point on a share nine times in ten, but another choice of orbitals often changes a share by 10 to 60% of itself, and typically moves a centre by 0.1 eV, or by 0.3 for an early metal's d and 0.7 for a metal's p."}, "notes": ["Our DFT code projects the states on free atoms' orbitals, made orthogonal by Löwdin's method, and our own script averages over energy, so counts and shares are approximate.", "A shell's centre is the mean energy of the middle 80% of its filled states, over all its element's atoms, and its marks are the means around their 10% and 90% points. Its count includes its share of the bonds, so a formally empty shell has one too.", "Energies are from the Fermi level, and states are counted down to −12 eV, or −17 for Zr 4d, In 5s and In 5p. A shell may have gaps between its marks, so its centre is a mean and needn't be a level. Weight in a distant band can pull a mark far out, and the centre too.", "Densities of states are of both spins, and are converged to about 5%, except beside narrow peaks and in dips. Those at the Fermi level are averaged over about 0.1 eV, so beside a steep edge they take in its tail.", "The rest of the states lies in shells that aren't named, such as most elements' outer s, or in no orbital, as between the atoms. Most metals' empty p shells aren't projected on, so their neighbours' counts and shares take in part of that weight.", "These states are calculated without spin–orbit coupling, which would split In 5p."], "structure": {"cell": {"a": 4.636, "c": 6.669}, "sites": [["Zr", "2g", 0, 0.5, 0.241], ["Ni", "1a", 0, 0, 0], ["Pd", "1c", 0.5, 0.5, 0.5], ["Ag", "1b", 0.5, 0.5, 0], ["Ag", "1d", 0, 0, 0.5], ["In", "2g", 0, 0.5, 0.7552]], "relaxed_in": "r²SCAN", "starting_structure": "a calculated one from the Open Quantum Materials Database"}, "values": {"filled_shells": {"Zr 4d": {"electrons_per_atom": 3.1, "centre_eV": -2.25, "lower_mark_eV": -5.9, "upper_mark_eV": -0.3}, "Ni 3d": {"electrons_per_atom": 8.9, "centre_eV": -1.63, "lower_mark_eV": -2.4, "upper_mark_eV": -0.7}, "Pd 4d": {"electrons_per_atom": 9.3, "centre_eV": -3.29, "lower_mark_eV": -4.5, "upper_mark_eV": -2.0}, "Ag 4d": {"electrons_per_atom": 9.7, "centre_eV": -5.64, "lower_mark_eV": -6.2, "upper_mark_eV": -4.4}, "In 5s": {"electrons_per_atom": 1.2, "centre_eV": -6.47, "lower_mark_eV": -8.1, "upper_mark_eV": -2.5}, "In 5p": {"electrons_per_atom": 2.7, "centre_eV": -2.91, "lower_mark_eV": -5.9, "upper_mark_eV": -0.6}}, "states_at_the_fermi_level_per_eV_per_atom": 0.38, "mean_states_per_eV_per_atom_in_ranges_from_the_fermi_level": {"−1.5 to 0 eV": 0.68, "−0.3 to 0 eV": 0.56, "0 to 0.3 eV": 0.28, "0 to 1.5 eV": 0.37}, "shares_at_the_fermi_level_percent": {"Zr 4d": 51, "In 5p": 16, "Ni 3d": 15, "Pd 4d": 5, "Ag 4d": 5, "In 5s": 1, "the rest": 8}, "states_at_the_fermi_level_per_eV_per_atom_of_its_element": {"Zr 4d": 0.77, "Ni 3d": 0.46, "Pd 4d": 0.15, "Ag 4d": 0.074, "In 5s": 0.012, "In 5p": 0.24}}, "ground_state": {"method": "r²SCAN", "program": "our DFT code", "energy_above_hull_meV_per_atom": 77, "magnetic_order": "none"}, "notes_on_the_results": {"notes": ["Within 1.5 eV of the Fermi level the density of states, per eV and atom and averaged over about 0.1 eV, is highest (0.92) at the lower end of that range. Within 1.5 eV of the Fermi level it is lowest (0.21) at +0.35 eV."]}, "run_times": {"this_property": ["Our DFT code, r²SCAN single point with density of states (8 atoms, 384 k-points, 1,960-point k-mesh for the density of states): 30 s on 16 vCPUs (AMD EPYC)."]}}